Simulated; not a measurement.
{"formula": "Sr2Pd6As3", "space_group": "P-62m", "property": "electron–phonon coupling and superconductivity", "method": {"name": "Harmonic phonons and their coupling to the electrons by linear response in r²SCAN, without spin–orbit coupling, and then the isotropic Eliashberg equations, with an assumed μ* of 0.13, the conventional value (arXiv:cond-mat/9604124), which we take at the phonons' root mean square energy", "program": "dft", "known_error": "In our tests on 39 superconductors it gave 0.3 to 5.5 times the measured transition temperature, and typically 1.3 times, on 20 its λ was typically 1.5 times the value inferred from experiment, and a few metals that hardly superconduct, or don't, got transitions of up to 12 K."}, "notes": ["The mesh of phonons stands for a supercell 13 Å wide. The electrons' smearing of 0.4 eV, with which the phonons were calculated, can hide a weak charge-density wave. For the sums over the Fermi surface, the phonons and their coupling were interpolated onto a much denser mesh.", "A transition temperature of zero means that none was found down to 0.1 K."], "structure": {"cell": {"a": 7.489, "c": 4.403}, "sites": [["Sr", "2c", "1/3", "2/3", 0], ["Pd", "3f", 0.2083, 0, 0], ["Pd", "3g", 0.7064, 0, 0.5], ["As", "3g", 0.3653, 0, 0.5]], "relaxed_in": "r²SCAN", "starting_structure": "a calculated one from the Alexandria database"}, "values": {"electron_phonon_coupling_lambda": 0.15, "lambda_by_the_element_that_moves": {"Sr": 0.02, "Pd": 0.09, "As": 0.03}, "three_lowest_branches_share_of_lambda_percent": 21, "most_strongly_coupled_share_of_the_zone_that_gives_half_of_lambda_percent": 39, "superconducting_temperature_K": 0.0, "superconducting_temperature_at_other_mu_star_K": {"0.10": 0, "0.16": 0}, "superconducting_temperature_anisotropic_K": 0.0, "sommerfeld_coefficient_with_phonon_enhancement_mJ_per_K2_per_mol_of_formula_units": 6.6, "states_of_both_spins_at_fermi_level_per_eV_per_atom": 0.22, "plasma_energy_eV": 2.7, "root_mean_square_fermi_speed_1e6_m_per_s": 0.49, "coupling_weighted_logarithmic_mean_phonon_energy_meV": 12, "coupling_weighted_root_mean_square_phonon_energy_meV": 15, "lambda_times_mean_square_phonon_energy_meV2": 35, "phonon_energy_below_which_half_of_lambda_lies_meV": 12, "highest_phonon_energy_meV": 29}, "ground_state": {"method": "r²SCAN", "program": "dft", "energy_above_hull_meV_per_atom": 11, "magnetic_order": "none"}, "notes_on_the_results": {"notes": ["With an eighth of the points on the mesh for the Fermi surface, λ comes out 2% higher. The full mesh's density of states is within 3% of the converged one. The phonons' own mesh wasn't refined. At q = (0, 0, 0.5) and q = (0.5, 0, 0.5) in the reciprocal axes of the cell that is given, where a distortion would double the primitive cell, the phonons are merely interpolated, so an instability there could be missed."]}, "run_times": {"this_property": ["r²SCAN single point, 2 runs (11 atoms): 15 s (45 k-points) and 50 s (539 k-points) on 4 vCPUs (Intel Xeon).", "r²SCAN relaxation (11 atoms, 225 k-points, 2 steps): 11 s on 16 vCPUs (Intel Xeon).", "r²SCAN DFPT electron–phonon coupling with its ground state, Boltzmann resistivity and Eliashberg equations (11 atoms, 324 k-points, 12-point q-mesh, 2,592-point fine k- and q-mesh): 15 min on 60 vCPUs (Intel Xeon).", "Together these used 15 vCPU-hours."]}}